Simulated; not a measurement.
{"formula": "Mn2ZrF8", "space_group": "C2/m", "property": "magnetic ground state among collinear orders", "method": {"name": "r²SCAN+U (U = 1.7 eV on Mn)", "program": "dft", "known_error": "On oxides and halides with a U in our tests, it told rightly whether a magnet has a net moment or is an antiferromagnet in 158 of 184, missed measured ordered moments by 0.3 μB on average, and gave an order to 10 of 11 that really have none. Its competing phases and elements may have used any of our builds. Put on one zero, their energies agreed within 0.13 meV per atom in nine of ten, but about one magnetic run in fifty ended in another state."}, "notes": ["The moments are spins alone, and a site's is that within a sphere whose radius is about 0.4 of its atom's shortest bond.", "A label such as F2 counts that element's sites, in the structure's order.", "In our tests on five chlorides and bromides, the gap in r²SCAN with a U was up to 1.5 eV too narrow. We have tested no fluoride, whose gap may be several eV too narrow."], "caution": "Some of these results are doubtful; see the notes after them.", "values": {"magnetic_order": "antiferromagnetic", "kind_of_order_is_decided_in_this_method": true, "net_moment_μB_per_formula_unit": 0.0, "site_moments_μB": {"Mn": [4.25, -4.25], "F2": [0.04, -0.04]}, "list_of_orders": [{"order": "the ground state's order (spins opposed in none of the Mn–Mn pairs at 3.29 Å, all at 3.36 Å, all at 4.34 Å and all at 4.41 Å)", "energy_meV_per_magnetic_atom": -4.2}, {"order": "spins opposed in none of the Mn–Mn pairs at 3.29 Å, all at 3.36 Å, none at 4.34 Å and all at 4.41 Å", "energy_meV_per_magnetic_atom": -4.1}, {"order": "spins opposed in none of the Mn–Mn pairs at 3.29 Å, all at 3.36 Å, half at 4.34 Å and all at 4.41 Å", "energy_meV_per_magnetic_atom": -4.0}, {"order": "spins opposed in all of the Mn–Mn pairs at 3.29 Å, none at 3.36 Å, half at 4.34 Å and all at 4.41 Å", "energy_meV_per_magnetic_atom": -3.7}, {"order": "parallel spins", "energy_meV_per_magnetic_atom": 0}]}, "structure": {"cell": {"a": 9.397, "b": 7.16, "c": 4.411, "beta": 101.5}, "sites": [["Mn", "4i", 0.3651, 0, 0.6869], ["Zr", "2a", 0, 0, 0], ["F", "4i", 0.1481, 0, 0.7311], ["F", "4i", 0.4059, 0, 0.2228], ["F", "8j", 0.1195, 0.2059, 0.242]], "relaxed_in": "r²SCAN+U (U = 1.7 eV on Mn)", "starting_structure": "a calculated one from the Alexandria database"}, "ground_state": {"method": "r²SCAN+U", "program": "dft", "energy_above_hull_meV_per_atom": 61}, "notes_on_the_results": {"notes": ["By their coarse meshes of k-points, the list's energies can be several meV off.", "The crystal lies 61 meV per atom above another structure of this formula, one from our own calculations in space group I-42m.", "Spins are parallel out to 3.29 Å, and opposed in all of the Mn–Mn pairs at 3.36 Å and in all at 4.34 Å. The pairs that F bridges at over 140° are Mn–F–Mn at 4.41 Å (161°), all opposed.", "This is the lowest state found from 12 collinear starts. The list's distances and energies, per Mn, are from rougher runs with fewer k-points, on the structure relaxed from parallel spins. With the full k-points, and relaxed only where that promised a gain, this state lies 4.2 meV per Mn below parallel spins. Relaxing this order promised next to no gain, so its structure is the one to which the parallel start relaxed. The list leaves out further states, from −3.4 up."]}}